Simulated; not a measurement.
{"formula": "Sr2FeO3S", "space_group": "P4/nmm", "property": "relaxed structure and formation energy", "method": {"name": "r²SCAN", "program": "dft", "known_error": "On oxides and halides in our tests, it missed measured formation enthalpies by 0.07 eV per atom and volumes by 1% on average. Its competing phases and elements may have used any of our builds. Put on one zero, their energies agreed within 0.13 meV per atom in nine of ten, but about one magnetic run in fifty ended in another state."}, "notes": ["A learned potential took the relaxation's first steps, and DFT finished it. No distortion of lower symmetry was looked for, except any that an order of spins or orbitals brings, so the crystal may be unstable against one.", "The hull is built from a list of measured and predicted phases of these elements, in the same method. Most of those were relaxed by a learned potential and then loosely by DFT, which in a few left the potential's cell as it was.", "In our tests the cohesive energies of 22 transition metals missed by 0.4 eV per atom on average, and a compound carries its elements' errors in proportion.", "The states at the Fermi level are averaged over about 0.1 eV.", "A label such as Sr1 counts that element's sites, in the structure's order.", "Our list of phases has no other structure of this formula, so none was compared.", "The relaxed crystal is itself among the listed phases, one from the Materials Project.", "Without a U, r²SCAN can turn an insulating oxide or halide with moments into a metal.", "r²SCAN can give a metal moments that are too large, or that the real one lacks, and can choose the wrong order."], "caution": "Some of these results are doubtful; see the notes after them.", "structure": {"origin_choice": 2, "cell": {"a": 3.969, "c": 13.521}, "sites": [["Sr", "2c", 0.25, 0.25, 0.0998], ["Sr", "2c", 0.25, 0.25, 0.3601], ["Fe", "2c", 0.25, 0.25, 0.7776], ["O", "2c", 0.25, 0.25, 0.917], ["O", "4f", 0.75, 0.25, 0.2256], ["S", "2c", 0.25, 0.25, 0.5969]], "relaxed_in": "r²SCAN", "before_relaxation": {"source": "a calculated one from the Alexandria database", "space_group": "P4/nmm", "origin_choice": 2, "cell": {"a": 3.996, "c": 13.943}, "sites": [["Sr", "2c", 0.25, 0.25, 0.0979], ["Sr", "2c", 0.25, 0.25, 0.3569], ["Fe", "2c", 0.25, 0.25, 0.7821], ["O", "2c", 0.25, 0.25, 0.9209], ["O", "4f", 0.75, 0.25, 0.2292], ["S", "2c", 0.25, 0.25, 0.5852]]}}, "values": {"formation_energy_eV_per_atom": -2.255, "energy_above_hull_meV_per_atom": 155, "cohesive_energy_eV_per_atom": 5.07, "band_gap_eV": 0.0, "states_at_fermi_level_per_eV_per_atom": 0.11, "unenhanced_sommerfeld_coefficient_mJ_per_K2_per_mol_of_atoms": 0.27, "density_g_per_cm3": 4.85, "volume_Å3_per_atom": 15.21, "magnetic_order": "ferromagnetic", "kind_of_order_is_decided_in_this_method": false, "net_moment_μB_per_formula_unit": 3.96, "dimensions_of_bonding": 3, "is_polar": false, "nearest_neighbours_Å": {"Fe–O": 1.88, "Fe–S": 2.44, "Sr–O": 2.47}, "neighbours": {"Sr1": "9 O (1 at 2.47, 4 at 2.61 and 4 at 2.82 Å)", "Sr2": "4 O at 2.69 Å and 5 S (4 at 2.87 and 1 at 3.20 Å)", "Fe": "5 O (1 at 1.88 and 4 at 1.98 Å) and 1 S at 2.44 Å [FeO₅S octahedron]", "O1": "1 Fe at 1.88 Å and 5 Sr (1 at 2.47 and 4 at 2.82 Å)", "O2": "2 Fe at 1.98 Å (177° apart) and 4 Sr (2 at 2.61 and 2 at 2.69 Å)", "S": "1 Fe at 2.44 Å and 5 Sr (4 at 2.87 and 1 at 3.20 Å)"}, "shortest_distances_of_other_pairs_Å": {"Sr–Fe": 3.26, "Sr–Sr": 3.52, "Fe–Fe": 3.97}, "lowest_mixture_of_other_formulas": [{"formula": "Sr2Fe2O5", "space_group": "Ima2", "share_of_atoms": 0.643, "formation_energy_eV_per_atom": -2.388}, {"formula": "SrS", "space_group": "Fm-3m", "share_of_atoms": 0.25, "formation_energy_eV_per_atom": -2.464, "structure_is_from": "the Materials Project"}, {"formula": "SrSO4", "space_group": "Pnma", "share_of_atoms": 0.107, "formation_energy_eV_per_atom": -2.422, "structure_is_from": "the Materials Project"}], "energy_above_that_mixture_meV_per_atom": 155}, "notes_on_the_results": {"notes": ["Another state ties with parallel spins, which are shown by convention.", "Through its 9 O, Sr1 shares faces with 5 Sr and 4 Fe, edges with 4 Sr, and corners with 8 Sr and 1 Fe. Through its 4 O and 5 S, Sr2 shares faces with 5 Sr and 4 Fe, edges with 4 Sr, and corners with 8 Sr and 1 Fe. Through its 5 O and 1 S, Fe shares faces with 8 Sr, and corners with 2 Sr and 4 Fe (Fe–O–Fe 177°).", "The formation energy is relative to fcc Sr (ferromagnetic in r²SCAN, unlike the real metal; the moments lower that metal by about 8 meV per Sr atom), ferromagnetic bcc Fe, O₂ molecules and orthorhombic S₈.", "The magnetic order is undecided, since the lowest states are too close to rank with confidence.", "Its electrons could fill whole bands, but these overlap the next by at least 1.15 eV."]}, "run_times": {"relaxation_and_ground_state": ["The learned potential PET-OMat, first guess at the structure, which DFT may not use (14 atoms): 8 s on 4 vCPUs (Intel Xeon).", "r²SCAN single point, 7 runs (14 atoms): from 11 s (243 k-points, light settings) to 62 s (200 k-points, spin-polarised, light settings) on 4 vCPUs, summing to 3.1 min.", "r²SCAN single point, 7 runs (spin-polarised): from 10 s (28 atoms, 98 k-points, light settings) to 31 s (28 atoms, 216 k-points) on 16 vCPUs (AMD EPYC), summing to 2.1 min.", "r²SCAN relaxation, 2 runs (spin-polarised, 7 steps): 16 s (14 atoms, 196 k-points) and 39 s (28 atoms, 100 k-points) on 16 vCPUs (AMD EPYC).", "r²SCAN single point with band energies, 2 runs (14 atoms, 400 k-points, spin-polarised): 13 s (bands at 3 k-points) and 29 s (bands at 123 k-points) on 16 vCPUs (AMD EPYC).", "Together these used 73 vCPU-minutes."]}}